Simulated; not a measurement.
{"formula": "RbNaZrBr6", "space_group": "P-31c", "property": "orbital make-up of the electronic states", "method": {"name": "r²SCAN+rVV10, with Löwdin's projections of the states", "program": "our DFT code", "known_error": "In our tests on 61 crystals, our DFT code and VASP agreed within 0.05 eV on a centre and 1 point on a share nine times in ten, but another choice of orbitals often changes a share by 10 to 60% of itself, and typically moves a centre by 0.1 eV, or by 0.3 for an early metal's d and 0.7 for a metal's p."}, "notes": ["Our DFT code projects the states on free atoms' orbitals, made orthogonal by Löwdin's method, and our own script averages over energy, so counts and shares are approximate.", "A shell's centre is the mean energy of the middle 80% of its filled states, over all its element's atoms, and its marks are the means around their 10% and 90% points. Its count includes its share of the bonds, so a formally empty shell has one too.", "Energies are from the valence-band top, and states are counted down to −17 eV. A shell may have gaps between its marks, so its centre is a mean and needn't be a level. Weight in a distant band can pull a mark far out, and the centre too.", "The shares of the highest filled and the lowest empty state are means over any states that are degenerate with them. Those within 0.3 eV can differ, since a flatter band nearby can outweigh that state.", "The rest of the states lies in shells that aren't named, such as most elements' outer s, or in no orbital, as between the atoms. Most metals' empty p shells aren't projected on, so their neighbours' counts and shares take in part of that weight.", "These states are calculated without spin–orbit coupling, which would split Br 4p and Rb 4p.", "The remaining notes are on the crystal's structure and ground state.", "The gap of a halide in r²SCAN+rVV10 is typically 25 to 35% too narrow, by our tests."], "structure": {"cell": {"a": 7.32, "c": 13.893}, "sites": [["Rb", "2b", 0, 0, 0], ["Na", "2c", "1/3", "2/3", 0.25], ["Zr", "2d", "2/3", "1/3", 0.25], ["Br", "12i", 0.0289, 0.3892, 0.6387]], "relaxed_in": "r²SCAN+rVV10", "starting_structure": "a calculated one from the Alexandria database"}, "values": {"filled_shells": {"Rb 4p": {"electrons_per_atom": 6.0, "centre_eV": -8.87, "lower_mark_eV": -8.9, "upper_mark_eV": -8.8}, "Zr 4d": {"electrons_per_atom": 2.4, "centre_eV": null, "lower_mark_eV": null, "upper_mark_eV": -1.5}, "Br 4p": {"electrons_per_atom": 5.5, "centre_eV": -1.1, "lower_mark_eV": -2.3, "upper_mark_eV": -0.1}}, "shares_within_0.3_eV_of_the_valence_band_top_percent": {"Br 4p": 99, "the rest": 1}, "shares_within_0.3_eV_of_the_conduction_band_bottom_percent": {"Zr 4d": 79, "Br 4p": 17, "the rest": 4}, "shares_of_the_highest_filled_state_percent": {"Br 4p": 99}, "shares_of_the_lowest_empty_state_percent": {"Zr 4d": 80, "Br 4p": 13, "the rest": 7}}, "ground_state": {"method": "r²SCAN+rVV10", "program": "our DFT code", "energy_above_hull_meV_per_atom": 42, "magnetic_order": "none"}, "notes_on_the_results": {"notes": ["Part of Zr 4d lies far down, among the s bands, which pull its lower mark down to −9.1 eV, and can pull its centre too, which comes out at −2.34 eV, so neither is given as a value.", "The highest energy at which Rb 4p holds most of the states is −8.84 eV, and the next band begins 6.00 eV above that."]}, "run_times": {"this_property": ["Our DFT code, r²SCAN+rVV10 single point with density of states (18 atoms, 48 k-points, 324-point k-mesh for the density of states): 49 s on 16 vCPUs (Intel Xeon)."]}}